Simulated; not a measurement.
{"material": "amorphous SiO₂/largely crystalline HfO₂ with an oxide layer of 50% Sr and 50% Ta", "family": "dipole layers between amorphous silica and largely crystalline hafnia", "design": {"dopant": "Ta", "codopant": "Sr", "share": 50}, "added_cations_1e14_per_cm2": {"Sr": 3.63, "Ta": 3.63}, "method": "Learned potentials made this structure. NEP89 quenched the two films, and PET-MAD relaxed them, and then, with every mass set to 25 u, melted the middle of the stack at 5000 K, held it at 3200 K for 4.5 ps, cooled it to 1400 K in 9 ps and then to 100 K, and relaxed it. r²SCAN at 500 eV (PAW, Γ point, dipole correction) then relaxed it for up to 12 steps, towards 0.12 eV/Å. Atoms tagged 0 stayed where the potentials put them, and those tagged 2 moved as one body. The undoped stacks' and crystalline oxides' values were calculated beforehand in the DFT code, with the same PAW files. A threshold shift is the vacuum step of a blank, which is the same stack with a layer of HfO₂, less this stack's.", "check_against_measurements": "This method missed its check: for six elements, differences between mean shifts were 0.32 V off, where 0.25 was allowed and predicting no change gives 0.44. That supports a large change's direction, and not its size. The other quantities are unchecked. Measured with Sr alone, in other stacks: the most negative of five caps of unknown dose (Kirsch et al., Applied Physics Letters, 2008), whose shifts were 0.25 to 0.6 V in size (Sivasubramani et al., VLSI Symposium 2007).", "limits": "There is no silicon channel, gate metal or fixed charge, and the layer was put at the interface by hand. The potentials have no explicit long-range electrostatics. PET-MAD's energies favour large dipoles more than r²SCAN's do, so it probably exaggerates differences between layers. The slab's free faces can set its gap. The melt's height is fixed by an assumed volume for each oxide, which the added thickness mostly repeats.", "note": "This is one small glass. Its step scatters from glass to glass by 0.6 to 1.2 V, depending on the layer, so only the mean of many is a prediction. A state's shares are as the DFT code divides it among the atoms, and another division would give other shares.", "zero_of_the_shifts": "The blank only adds HfO₂ to HfO₂, which should shift nothing, yet its vacuum step lies 0.26 ± 0.05 V from that of the stack with no layer, for an unknown cause. So the zero of these shifts is unsure by about that much, and those from the blank were mostly more negative than the measured ones.", "threshold_shift_of_all_cells_V": {"mean": -0.627, "standard_error": 0.074, "cells": 128, "mean_from_the_stack_with_no_layer": -0.362}, "r2SCAN": {"vacuum_step_hafnia_less_silica_eV": -1.67, "slab_gap_eV": 3.955, "highest_filled_state_shares": {"Si": 0.04, "O": 0.93, "Hf": 0.0, "Sr": 0.03, "Ta": 0.0}, "lowest_empty_state_shares": {"Si": 0.01, "O": 0.35, "Hf": 0.06, "Sr": 0.02, "Ta": 0.57}, "threshold_shift_V": -0.352, "largest_force_left_eV_per_angstrom": 0.059, "dopants": {"Sr": {"effective_coordination_number": 4.57, "oxygen_bond_angstrom": 2.47, "share_of_its_oxygens_on_Si": 0.53, "share_of_its_oxygens_on_Hf": 0.47}, "Ta": {"effective_coordination_number": 5.24, "oxygen_bond_angstrom": 1.962, "share_of_its_oxygens_on_Si": 0.14, "share_of_its_oxygens_on_Hf": 0.76}}, "Si_O_Si_bridges": 44, "oxygens_on_one_Si": 8, "O_O_bonds": 0}, "structure_from_the_learned_potentials": {"cell_angstrom": [10.5, 10.5, 30.0], "elements": "Si O Si O Si O Si Si O O O Si O Si O O O Si O O O O Si O Si O O O O Si O O O O O O Si Si Si Si Si O O O O O Si O O O O O O O O O Si O O O Si Si O O O Si O Si O O Si Si O O Hf Hf O O Hf O Hf O O O O Hf Hf O Hf O Hf O O Hf O O O O O Hf O Hf O O O O Hf O O O O Hf O O Hf O O Hf Hf O O Hf O Hf Hf O Hf O O O Hf O O O Hf O O O O O O Hf Hf O O Sr O Ta O O O O Sr Sr O O Ta O O O O O Sr Ta O Ta", "tags": "0101000011111101111111011001100100101110100001111000001000010100110100101212211221211221122211122111212111112212111122111222121212212212221212221111111111111111111111", "positions_angstrom": [[3.743, 9.258, 7.57], [5.918, 3.117, 11.211], [0.996, 9.025, 6.728], [3.784, 1.424, 11.012], [5.669, 6.847, 7.736], [3.729, 0.395, 7.783], [1.188, 6.043, 6.409], [9.689, 3.949, 6.177], [8.134, 6.924, 15.298], [3.732, 0.088, 15.049], [8.592, 2.631, 14.896], [8.717, 1.144, 9.602], [1.223, 7.806, 10.539], [3.437, 5.018, 12.29], [6.398, 7.084, 9.161], [0.91, 6.642, 15.257], [5.032, 4.979, 12.828], [0.868, 5.646, 13.982], [0.162, 4.503, 10.228], [8.894, 10.363, 10.559], [7.101, 5.454, 10.989], [1.157, 2.217, 10.954], [3.985, 4.706, 6.53], [8.665, 9.191, 13.01], [2.5, 1.202, 14.731], [5.349, 4.508, 5.604], [6.988, 3.467, 7.438], [8.965, 2.506, 10.416], [3.055, 2.672, 15.207], [10.188, 5.199, 8.843], [9.614, 4.097, 7.805], [6.492, 9.879, 11.633], [8.946, 6.193, 9.128], [3.477, 3.138, 6.769], [3.148, 6.477, 11.688], [4.702, 2.614, 8.85], [6.424, 4.437, 12.027], [8.99, 3.673, 13.811], [4.496, 2.785, 10.471], [4.295, 1.884, 7.466], [10.321, 3.127, 11.027], [2.595, 9.152, 6.421], [4.532, 5.652, 7.781], [8.241, 4.316, 5.472], [0.747, 9.041, 8.339], [3.477, 3.956, 11.045], [1.827, 7.418, 11.984], [8.174, 7.875, 10.909], [0.612, 6.571, 12.667], [8.18, 1.117, 6.434], [0.695, 7.567, 6.062], [9.844, 1.242, 8.443], [0.072, 10.287, 6.24], [0.232, 5.026, 5.591], [1.863, 10.294, 10.57], [2.716, 5.594, 6.005], [6.854, 4.629, 6.287], [5.634, 1.477, 6.654], [7.288, 1.22, 8.845], [7.499, 4.286, 13.244], [9.772, 1.103, 6.792], [7.962, 9.376, 11.488], [5.046, 8.304, 7.233], [3.22, 8.6, 8.963], [9.935, 3.249, 12.564], [7.68, 6.643, 10.039], [6.85, 6.189, 6.796], [1.753, 8.987, 9.605], [0.929, 5.877, 8.02], [10.278, 2.436, 5.994], [2.226, 1.119, 11.432], [7.044, 1.832, 7.349], [6.665, 3.155, 18.819], [3.104, 3.035, 22.515], [5.451, 1.45, 19.043], [1.855, 6.527, 24.102], [5.958, 4.781, 24.525], [6.968, 4.859, 20.624], [2.957, 9.988, 20.421], [0.708, 4.778, 24.528], [1.856, 3.029, 24.102], [4.29, 1.339, 20.822], [8.353, 3.028, 22.516], [9.496, 1.302, 20.944], [1.007, 6.491, 19.117], [9.767, 8.277, 22.997], [7.105, 3.03, 24.102], [1.145, 0.83, 15.462], [5.475, 4.83, 19.212], [0.711, 8.278, 24.522], [4.518, 8.281, 22.997], [5.632, 10.031, 22.712], [4.023, 6.473, 18.933], [9.732, 6.829, 16.545], [9.551, 2.725, 18.807], [0.71, 1.28, 24.524], [8.352, 6.532, 22.515], [1.512, 10.056, 18.925], [4.358, 1.478, 17.182], [8.185, 10.033, 20.452], [3.151, 4.783, 24.474], [8.139, 6.582, 20.195], [0.381, 6.526, 22.712], [4.223, 8.232, 20.844], [6.542, 10.295, 15.052], [1.725, 8.294, 20.568], [5.281, 8.088, 19.014], [9.004, 9.24, 15.783], [0.383, 3.03, 22.711], [3.102, 10.029, 22.514], [0.566, 8.295, 17.222], [9.768, 4.777, 22.998], [4.239, 4.768, 20.886], [9.45, 4.851, 20.442], [0.353, 1.17, 19.427], [1.62, 2.6, 18.734], [8.402, 1.283, 24.473], [1.854, 10.028, 24.099], [0.447, 4.451, 18.706], [6.02, 7.874, 14.065], [9.494, 10.121, 18.91], [9.768, 1.28, 22.998], [5.96, 1.279, 24.527], [7.104, 6.53, 24.1], [8.143, 3.11, 20.283], [3.152, 8.28, 24.472], [2.662, 6.436, 20.428], [3.152, 1.281, 24.467], [6.936, 8.483, 20.19], [8.399, 4.781, 24.47], [4.518, 4.781, 22.998], [9.505, 8.262, 20.84], [8.403, 8.28, 24.474], [8.352, 10.031, 22.516], [2.821, 2.949, 20.485], [5.632, 3.03, 22.713], [3.103, 6.53, 22.515], [5.961, 8.282, 24.524], [9.727, 5.056, 17.295], [0.379, 10.028, 22.712], [1.697, 4.598, 20.495], [4.52, 1.28, 22.996], [7.106, 10.03, 24.103], [5.631, 6.532, 22.71], [9.996, 4.851, 14.362], [8.8, 1.06, 16.524], [4.45, 10.022, 19.015], [3.404, 3.348, 16.981], [4.116, 3.168, 18.926], [2.319, 1.019, 13.06], [7.035, 1.173, 20.348], [2.031, 4.532, 17.289], [4.584, 9.515, 12.86], [0.802, 9.11, 14.754], [2.305, 4.845, 13.506], [9.125, 7.332, 18.541], [0.311, 8.357, 19.068], [6.599, 6.466, 18.71], [2.309, 8.607, 12.91], [6.597, 0.401, 17.661], [5.15, 8.567, 16.971], [4.84, 4.496, 16.861], [6.07, 5.716, 15.113], [7.659, 8.697, 14.545], [1.739, 1.214, 20.887], [5.222, 10.342, 16.41]]}, "structure_after_r2SCAN": {"cell_angstrom": [10.5, 10.5, 30.0], "elements": "Si O Si O Si O Si Si O O O Si O Si O O O Si O O O O Si O Si O O O O Si O O O O O O Si Si Si Si Si O O O O O Si O O O O O O O O O Si O O O Si Si O O O Si O Si O O Si Si O O Hf Hf O O Hf O Hf O O O O Hf Hf O Hf O Hf O O Hf O O O O O Hf O Hf O O O O Hf O O O O Hf O O Hf O O Hf Hf O O Hf O Hf Hf O Hf O O O Hf O O O Hf O O O O O O Hf Hf O O Sr O Ta O O O O Sr Sr O O Ta O O O O O Sr Ta O Ta", "tags": "0101000011111101111111011001100100101110100001111000001000010100110100101212211221211221122211122111212111112212111122111222121212212212221212221111111111111111111111", "positions_angstrom": [[3.743, 9.258, 7.57], [5.991, 2.953, 11.211], [0.996, 9.025, 6.728], [3.854, 1.256, 10.959], [5.669, 6.847, 7.736], [3.729, 0.395, 7.783], [1.188, 6.043, 6.409], [9.689, 3.949, 6.177], [8.286, 6.856, 15.252], [3.923, -0.023, 15.015], [8.751, 2.545, 14.825], [8.721, 1.083, 9.59], [1.272, 7.673, 10.458], [3.542, 4.884, 12.262], [6.398, 7.084, 9.161], [1.083, 6.614, 15.1], [5.141, 4.866, 12.781], [0.988, 5.544, 13.898], [0.169, 4.425, 10.186], [8.942, 10.214, 10.404], [7.101, 5.313, 10.88], [1.255, 2.141, 10.905], [3.985, 4.706, 6.53], [8.787, 9.2, 12.899], [2.733, 1.142, 14.717], [5.349, 4.508, 5.604], [6.988, 3.467, 7.438], [9.014, 2.374, 10.5], [3.358, 2.594, 15.129], [10.188, 5.199, 8.843], [9.614, 4.097, 7.805], [6.575, 9.913, 11.526], [8.946, 6.193, 9.128], [3.477, 3.138, 6.769], [3.237, 6.293, 11.558], [4.702, 2.614, 8.85], [6.514, 4.299, 11.97], [9.126, 3.605, 13.751], [4.563, 2.643, 10.475], [4.295, 1.884, 7.466], [10.406, 3.036, 10.991], [2.595, 9.152, 6.421], [4.532, 5.652, 7.781], [8.241, 4.316, 5.472], [0.747, 9.041, 8.339], [3.543, 3.776, 11.076], [1.938, 7.249, 11.862], [8.118, 7.76, 10.981], [0.727, 6.398, 12.541], [8.18, 1.117, 6.434], [0.695, 7.567, 6.062], [9.844, 1.242, 8.443], [0.072, 10.287, 6.24], [0.232, 5.026, 5.591], [1.834, 10.192, 10.618], [2.716, 5.594, 6.005], [6.854, 4.629, 6.287], [5.634, 1.477, 6.654], [7.288, 1.22, 8.845], [7.64, 4.189, 13.145], [9.772, 1.103, 6.792], [8.014, 9.319, 11.414], [5.046, 8.304, 7.233], [3.22, 8.6, 8.963], [10.122, 3.188, 12.547], [7.661, 6.578, 10.03], [6.85, 6.189, 6.796], [1.748, 8.931, 9.601], [0.929, 5.877, 8.02], [10.278, 2.436, 5.994], [2.291, 1.022, 11.42], [7.044, 1.832, 7.349], [7.2, 3.13, 18.617], [3.644, 3.03, 22.306], [5.987, 1.447, 18.846], [2.395, 6.521, 23.892], [6.498, 4.776, 24.316], [7.482, 4.83, 20.422], [3.482, 9.977, 20.204], [1.248, 4.772, 24.319], [2.396, 3.024, 23.892], [4.825, 1.288, 20.611], [8.893, 3.023, 22.306], [10.051, 1.286, 20.722], [1.499, 6.495, 18.959], [10.307, 8.272, 22.788], [7.645, 3.024, 23.893], [1.381, 0.82, 15.496], [5.984, 4.803, 19.004], [1.251, 8.272, 24.313], [5.058, 8.276, 22.788], [6.172, 10.025, 22.503], [4.527, 6.457, 18.757], [9.966, 6.905, 16.405], [10.118, 2.75, 18.624], [1.25, 1.274, 24.315], [8.892, 6.527, 22.306], [2.038, 10.035, 18.713], [4.791, 1.463, 17.034], [8.728, 10.02, 20.246], [3.691, 4.777, 24.264], [8.642, 6.567, 20.032], [0.921, 6.52, 22.503], [4.763, 8.252, 20.638], [6.76, 10.195, 14.922], [2.262, 8.292, 20.373], [5.802, 8.051, 18.825], [9.343, 9.07, 15.622], [0.923, 3.024, 22.502], [3.642, 10.023, 22.305], [1.001, 8.266, 17.036], [10.308, 4.772, 22.789], [4.754, 4.762, 20.691], [9.968, 4.86, 20.296], [0.896, 1.174, 19.175], [2.236, 2.566, 18.424], [8.942, 1.277, 24.264], [2.394, 10.022, 23.89], [0.929, 4.493, 18.465], [6.281, 7.784, 13.834], [10.015, 10.145, 18.689], [10.308, 1.274, 22.788], [6.5, 1.274, 24.318], [7.644, 6.525, 23.891], [8.681, 3.105, 20.081], [3.692, 8.274, 24.263], [3.168, 6.419, 20.236], [3.692, 1.276, 24.258], [7.46, 8.485, 20.002], [8.939, 4.775, 24.261], [5.058, 4.775, 22.789], [10.05, 8.285, 20.653], [8.943, 8.275, 24.264], [8.892, 10.026, 22.307], [3.348, 2.943, 20.298], [6.172, 3.024, 22.504], [3.643, 6.524, 22.306], [6.501, 8.277, 24.315], [10.084, 5.143, 17.227], [0.919, 10.023, 22.502], [2.21, 4.563, 20.254], [5.06, 1.274, 22.787], [7.646, 10.024, 23.893], [6.171, 6.526, 22.501], [10.106, 4.798, 14.325], [9.255, 0.945, 16.356], [4.916, 9.99, 18.724], [3.737, 3.292, 16.896], [4.653, 3.143, 18.779], [2.431, 0.922, 13.059], [7.578, 1.158, 20.13], [2.424, 4.596, 17.045], [4.736, 9.4, 12.768], [1.188, 9.064, 14.67], [2.424, 4.736, 13.479], [9.577, 7.41, 18.407], [0.83, 8.356, 18.877], [7.109, 6.446, 18.53], [2.481, 8.431, 12.771], [7.021, 0.306, 17.47], [5.558, 8.43, 16.787], [5.206, 4.427, 16.764], [6.237, 5.681, 14.988], [7.859, 8.614, 14.437], [2.261, 1.22, 20.646], [5.516, 10.259, 16.346]]}, "run_times": ["melt and quench of 2 cells with the learned potential PET-MAD, 64 runs (166 atoms): 3,141 to 6,192 s each on 4 vCPUs (AMD EPYC).", "r²SCAN relaxation, 128 runs (166 atoms): 117 to 1,399 s each on 16 vCPUs (AMD EPYC, Intel Xeon).", "HSE06 single point, 4 runs (166 atoms): 472 to 750 s each on 16 vCPUs (AMD EPYC, Intel Xeon)."]}